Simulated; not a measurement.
{"formula": "CeYCu2Si2", "space_group": "P-3m1", "property": "relaxed structure and formation energy", "method": {"name": "r²SCAN", "program": "dft", "known_error": "On alloys and other crystals with few anions or none in our tests, it missed measured formation enthalpies by 0.05 eV per atom and volumes by 1.5% on average. Its competing phases and elements may have used any of our builds. Put on one zero, their energies agreed within 0.13 meV per atom in nine of ten, but about one magnetic run in fifty ended in another state."}, "notes": ["A learned potential took the relaxation's first steps, and DFT finished it. No distortion of lower symmetry was looked for, except any that an order of spins or orbitals brings, so the crystal may be unstable against one.", "The hull is built from a list of measured and predicted phases of these elements, in the same method. Most of those were relaxed by a learned potential and then loosely by DFT, which in a few left the potential's cell as it was.", "In our tests the cohesive energies of 22 transition metals missed by 0.4 eV per atom on average, and a compound carries its elements' errors in proportion.", "The states at the Fermi level are averaged over about 0.1 eV.", "The formation energy is relative to fcc Ce, hcp Y (ferromagnetic in r²SCAN, unlike the real metal; the moments lower that metal by about 40 meV per Y atom), fcc Cu and diamond Si.", "Our list of phases has no other structure of this formula, so none was compared.", "r²SCAN leaves the 4f electron of trivalent Ce at the Fermi level, which can make an insulator a metal. A partly filled 4f shell has several states in r²SCAN, and a calculation can end in one that is up to 0.1 eV per atom above the lowest.", "r²SCAN can give a metal moments that are too large, or that the real one lacks, and can choose the wrong order.", "The moment on Ce is the spin alone, without the orbital moment, which opposes the spin and is usually larger."], "caution": "Some of these results are doubtful; see the notes after them.", "structure": {"cell": {"a": 4.134, "c": 7.91}, "sites": [["Ce", "1a", 0, 0, 0], ["Y", "1b", 0, 0, 0.5], ["Cu", "2d", "1/3", "2/3", 0.2618], ["Si", "2d", "1/3", "2/3", 0.741]], "relaxed_in": "r²SCAN", "before_relaxation": {"source": "a calculated one from the Open Quantum Materials Database", "space_group": "P-3m1", "cell": {"a": 4.202, "c": 7.851}, "sites": [["Ce", "1a", 0, 0, 0], ["Y", "1b", 0, 0, 0.5], ["Cu", "2d", "1/3", "2/3", 0.2672], ["Si", "2d", "1/3", "2/3", 0.736]]}}, "values": {"formation_energy_eV_per_atom": -0.689, "energy_above_hull_meV_per_atom": 0, "cohesive_energy_eV_per_atom": 4.89, "band_gap_eV": 0.0, "states_at_fermi_level_per_eV_per_atom": 0.46, "unenhanced_sommerfeld_coefficient_mJ_per_K2_per_mol_of_atoms": 1.08, "density_g_per_cm3": 5.85, "volume_Å3_per_atom": 19.52, "magnetic_order": "ferromagnetic", "kind_of_order_is_decided_in_this_method": false, "net_moment_μB_per_formula_unit": 1.08, "dimensions_of_bonding": 3, "is_polar": false, "nearest_neighbours_Å": {"Cu–Si": 2.39, "Y–Cu": 3.04, "Ce–Si": 3.15}, "neighbours": {"Ce": "6 Si at 3.15 Å and 6 Cu at 3.16 Å", "Y": "6 Cu at 3.04 Å and 6 Si at 3.05 Å", "Cu": "3 Si at 2.39 Å, 3 Y at 3.04 Å and 3 Ce at 3.16 Å", "Si": "3 Cu at 2.39 Å, 3 Y at 3.05 Å and 3 Ce at 3.15 Å"}, "shortest_distances_of_other_pairs_Å": {"Ce–Y": 3.96}, "lowest_mixture_of_other_formulas": [{"formula": "CeCuSi", "space_group": "P6_3/mmc", "share_of_atoms": 0.5, "formation_energy_eV_per_atom": -0.635, "structure_is_from": "the Materials Project"}, {"formula": "YCuSi", "space_group": "P6_3/mmc", "share_of_atoms": 0.5, "formation_energy_eV_per_atom": -0.736, "structure_is_from": "the Materials Project"}], "energy_above_that_mixture_meV_per_atom": -4}, "notes_on_the_results": {"notes": ["The relaxed crystal is itself among the listed phases, one from OQMD.", "The magnetic order is undecided, since the lowest states are too close to rank with confidence."]}, "run_times": {"relaxation_and_ground_state": ["The learned potential PET-MAD, first guess at the structure, which DFT may not use (6 atoms): 9 s on 4 vCPUs (Intel Xeon).", "r²SCAN single point, 8 runs: from 11 s (6 atoms, 375 k-points, light settings) to 34 s (6 atoms, 972 k-points, spin-polarised) on 4 vCPUs (Intel Xeon), summing to 2.8 min.", "r²SCAN single point, 6 runs (spin-polarised): from 13 s (6 atoms, 1,176 k-points) to 79 s (24 atoms, 144 k-points, light settings) on 16 vCPUs (Intel Xeon), summing to 4.0 min.", "r²SCAN relaxation (6 atoms, 405 k-points, spin-polarised, 6 steps): 13 s on 16 vCPUs (Intel Xeon).", "r²SCAN single point with band energies (6 atoms, 1,176 k-points, bands at 202 k-points, spin-polarised): 17 s on 16 vCPUs (Intel Xeon).", "Together these used 83 vCPU-minutes."]}}